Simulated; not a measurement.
{"step": "NH3* → NH2* + H*", "face": "RuAl(100)", "about": "Part of a network of reactions for the thermal atomic layer deposition of RuAl on itself. The slab was cut from the crystal at rev-vdW-DF2's lattice (a = 2.993 Å), and is 8.8 Å thick, with its lowest 57% of atoms held and Al outermost. In rev-vdW-DF2 it had the lowest surface energy of 8 endings of 5 low-index faces that aren't polar, each in its smallest cell, at chemical potentials midway between those of the film's equilibria with its two neighbouring solids. In rev-vdW-DF2's tests of this slab with Cl, CO and an adatom, a finer k-mesh than the energies' moved an energy of adsorption by up to 0.02 eV (0.9%), a wider cell (where the site was the same) by 0.02 eV (0.9%), and more held layers by 0.02 eV (1.2%), where the percentages are of those energies' mean size.", "method": "Plane-wave PAW DFT in our DFT code. rev-vdW-DF2 made the structures and vibrations, from starts that learned potentials proposed, and r²SCAN+rVV10, optB88-vdW and RPBE are single points on those structures. optB88-vdW is close kin to rev-vdW-DF2, so their agreement shows little, and RPBE has no dispersion, so it binds large fragments too weakly. A star marks what is adsorbed. Each fragment is alone in its cell on a clean face, where a film that grows is crowded and rough. Energies are electronic, with no zero-point energy unless they say so. The slab is Al48Ru36, with its lowest 48 atoms held, in a cell of 1.07 nm² by 25 Å, with a dipole correction. Its k-mesh is 2×2 shifted for structures and 3×3 for energies, which are extrapolated from a Gaussian smearing of 0.2 eV. Each energy had a search for lower electronic states. rev-vdW-DF2's also tested for a magnet, and the other methods have spin only where it found one. Wavenumbers are with the slab held still, so by the reduced mass the stretch of a bond to one of its atoms is too low, by up to about half where that atom is much the lighter. Reactants and products are each at their lowest found, and apart, from runs that aren't among those timed here. Free molecules and solids were relaxed in rev-vdW-DF2 too, in cells and meshes of their own, and each method has one cutoff for them and the slab. Atoms count as bonded within 1.22 times the sum of their covalent radii plus 0.1 Å, and hollows of different stacking aren't told apart.", "search": "The learned potential PET-MAD began 18 scans and 40 guesses with the bonds half made, and refined the lowest, which it also tried at 24 other places. Another learned potential climbed from 32 copies of the lowest tops. DFT tried 1 of the lowest paths, and a lower one may exist. Moves between sites and conformers are taken to be faster than the step. One calculator jumped between all these structures, which is the likely cause of any warning on its trajectory's energy.", "known_errors": ["Against 15 barriers of small molecules on Ru, Rh, Ir and NiAl, derived from measurements (three are those of functionals that match molecular beams, one of them RPBE), the mean absolute error was 0.41 eV (46% of the mean size) in rev-vdW-DF2, 0.50 (55%) in r²SCAN+rVV10, 0.35 (39%) in optB88-vdW and 0.16 (18%) in RPBE. On average rev-vdW-DF2 put the 7 from the gas 0.56 eV (77%) too low, the 5 splittings on the surface 0.29 eV (31%) too low and the 3 recombinations 0.28 eV (22%) too high. In rev-vdW-DF2, 29 differences between them of over 0.2 eV (0.87 on average) were 58% off, and 86% had the right sign. So rev-vdW-DF2 missed our pass mark (0.2 eV and 25%, with differences under 50% off and 85% right in sign). RPBE met it. Trends between faces are barely tested. No measured case had a halogen, a precursor or a large ligand, or was on Mo or a silicide.", "A random 162 steps were searched again on PET-MAD alone, about three times as hard and from another seed. In rev-vdW-DF2 its top was over 0.1 eV lower (about 14% of a typical barrier) in 24, and that much higher in 11. Only 10 of the lower ones were converged saddles that lead to the products, and those were at most 0.5 eV lower.", "As a test of the program alone, VASP made r²SCAN+rVV10 single points on the same structures for 1099 steps of smaller fragments without spin. Its barriers differed from our DFT code's by a mean 0.004 eV (0.6% of their mean size), and by at most 0.03."], "outcome": "The top is a saddle that was converged on DFT's forces, with a negative curvature along its mode. DFT relaxations from its two sides gave the structures before and after it. Those could stop at 0.05 eV/Å, so either may be a shelf and no true minimum.", "top_above_the_reactants_eV": {"rev-vdW-DF2": 1.01, "r²SCAN+rVV10": 1.09, "optB88-vdW": 1.03, "RPBE": 1.11, "range": "0.10 eV, 9% of their mean size (0.08 eV without RPBE)"}, "top_above_the_free_molecule_eV": {"rev-vdW-DF2": 0.1, "r²SCAN+rVV10": 0.09, "optB88-vdW": 0.12, "RPBE": 0.54, "range": "0.45 eV, 212% of their mean size (0.03 eV without RPBE)", "signs": "agree"}, "reaction_energy_eV": {"rev-vdW-DF2": -0.37, "r²SCAN+rVV10": -0.15, "optB88-vdW": -0.5, "RPBE": -0.35, "range": "0.35 eV, 102% of their mean size (0.35 eV without RPBE)", "signs": "agree"}, "rates": {"about": "By transition-state theory, at kT/h over the highest in free energy of the top and the two sides, with no tunnelling, diffusion or count of equivalent paths. Where two fragments meet, a constant is per site, and is to be multiplied by both coverages. The adsorbate's atoms vibrate harmonically on a rigid slab, with imaginary modes and those under 50 cm⁻¹ raised to that, which understates the entropy of what is loosely bound.", "°C": [200, 300, 400], "forward": {"rev-vdW-DF2_zero_point_change_to_the_top_eV": -0.22, "rev-vdW-DF2_prefactor_over_the_top_at_300_°C_per_s": "1.3e+12", "log10_rate_constant_per_s": {"rev-vdW-DF2": [3.6, 5.1, 6.2], "r²SCAN+rVV10": [2.8, 4.5, 5.6], "optB88-vdW": [3.4, 5.0, 6.1], "RPBE": [2.6, 4.3, 5.5], "range": [1.0, 0.8, 0.7], "range_without_RPBE": [0.8, 0.6, 0.6]}}, "backward": {"rev-vdW-DF2_zero_point_change_to_the_top_eV": -0.07, "rev-vdW-DF2_prefactor_over_the_top_at_300_°C_per_s": "1.8e+13", "log10_rate_constant_per_s": {"rev-vdW-DF2": [-0.8, 1.7, 3.5], "r²SCAN+rVV10": [0.8, 3.0, 4.6], "optB88-vdW": [-2.4, 0.4, 2.3], "RPBE": [-1.6, 1.1, 2.9], "range": [3.2, 2.6, 2.3], "range_without_RPBE": [3.2, 2.6, 2.3]}}, "from_the_gas": {"about": "Of an ideal gas that is trapped at every collision, and then either leaves or takes this step, on 15 sites a nm².", "collisions_per_site_and_s_at_10_Pa": [20000.0, 18000.0, 16000.0], "log10_chance_per_collision": {"rev-vdW-DF2": [-2.9, -2.8, -2.7], "r²SCAN+rVV10": [-2.7, -2.7, -2.6], "optB88-vdW": [-3.0, -2.9, -2.8], "RPBE": [-7.6, -6.7, -6.0], "range": [4.9, 4.0, 3.4], "range_without_RPBE": [0.3, 0.2, 0.2]}}}, "in_rev-vdW-DF2": {"apart": {"NH3*": "N to 1 Al", "H*": "H to 1 Al", "NH2*": "N to 2 Al"}, "along_the_path": {"before": {"eV_against_the_top_on_the_structures_mesh": -1.01, "parting_N1–H3_Å": 1.03, "bonded": "N to 1 Al"}, "top": {"eV_against_the_top_on_the_structures_mesh": 0.0, "parting_N1–H3_Å": 1.46, "bonded": "N to 1 Al; H to 1 Al"}, "after": {"eV_against_the_top_on_the_structures_mesh": -0.88, "parting_N1–H3_Å": 2.67, "bonded": "N to 1 Al; H to 1 Ru"}}, "at_the_top": {"bonds_to_the_slab_Å": {"N1–Al(s)": [1.93], "H3–Al(s)": [2.01]}, "own_bonds_Å": {"N1–H2": 1.02, "N1–H4": 1.02}, "bader_charge_e": -0.6, "bader_charges_e": {"N1": -1.33, "H2": 0.34, "H3": 0.05, "H4": 0.34}, "work_function_eV": {"clean": 3.36, "with_it": 3.11}, "largest_move_of_a_slab_atom_Å": 0.2, "wavenumbers_cm-1": "1403i 118 200 343 460 590 617 928 1098 1486 3348 3455", "structure_Å": "N1 0.00 0.00 1.94; H2 -0.15 0.82 2.54; H3 -1.06 -0.20 0.96; H4 0.16 -0.82 2.53; Al(s) 0.76 0.15 0.17"}}, "notes": ["No barrier was sought between the gas and its adsorbed state."], "run_times": ["a search for a fragment's poses with the learned potential PET-MAD (88 atoms): 112 s on 16 vCPUs (AMD EPYC).", "a search for a step's saddles with the learned potential PET-MAD (88 atoms): 765 s on 16 vCPUs (AMD EPYC).", "rev-vdW-DF2 search for a saddle and its ends in our DFT code, with the learned potential PET-MAD choosing the steps (88 atoms): 416 s on 16 vCPUs (AMD EPYC).", "rev-vdW-DF2 relaxation of a slab in our DFT code (84 atoms): 28 s on 16 vCPUs (AMD EPYC).", "rev-vdW-DF2 single point on a slab in our DFT code, with a search for lower electronic states, 3 runs (84 to 88 atoms): 19 to 304 s each on 16 vCPUs (AMD EPYC).", "r²SCAN+rVV10 single point on a slab in our DFT code, with a search for lower electronic states, 2 runs (84 to 88 atoms): 89 to 191 s each on 16 vCPUs (AMD EPYC).", "optB88-vdW single point on a slab in our DFT code, with a search for lower electronic states, 2 runs (84 to 88 atoms): 42 to 60 s each on 16 vCPUs (AMD EPYC).", "RPBE single point on a slab in our DFT code, with a search for lower electronic states, 2 runs (84 to 88 atoms): 21 to 43 s each on 16 vCPUs (AMD EPYC).", "searches for saddles and their ends with a learned potential, and not DFT (88 atoms): 19 s on one shared H100.", "rev-vdW-DF2 force constants of an adsorbate by finite differences in our DFT code (88 atoms): 391 s on 16 vCPUs (AMD EPYC)."]}